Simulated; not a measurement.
{"formula": "NaWO3", "space_group": "Pm-3m", "property": "plasma frequency and Fermi velocity", "method": {"name": "r²SCAN+U (U = 3 eV on W)", "program": "The DFT code and BoltzTraP2 26.3.1", "known_error": "In our tests on 28 metals, its plasma frequencies missed the measured ones by 13% in the median and were mostly too high, most of all in the magnets Fe and FeSn, at 1.7 and 2.6 times the measured."}, "notes": ["BoltzTraP2 interpolated the bands from 290 irreducible k-points. The sums over the Fermi surface are at 300 K, without spin–orbit coupling, averaged over magnetic domains. The plasma frequency is Drude's, unscreened. All electrons are taken to have one mean free path λ, which isn't calculated. Correlations that make electrons heavier are left out.", "These figures depend on the U, and this method can leave a real Mott insulator metallic.", "These are the figures of the magnetic order that is given, and can change much with that order.", "The remaining notes are on the crystal's structure and ground state.", "The magnetic orders were compared without spin–orbit coupling, which is strong on W, and can change which is lowest.", "r²SCAN+U can choose the wrong magnetic order, or give one to a crystal that really has none.", "A U can give moments to a compound with one d electron that really has none, as it does the metal SrVO₃, and VO₂, whose ions really pair."], "caution": "The crystal's structure or ground state is in some doubt; see the notes after the results.", "structure": {"cell": {"a": 3.886}, "sites": [["Na", "1a", 0, 0, 0], ["W", "1b", 0.5, 0.5, 0.5], ["O", "3c", 0, 0.5, 0.5]], "relaxed_in": "r²SCAN+U (U = 3 eV on W)", "starting_structure": "a calculated one from the Materials Project"}, "values": {"plasma_frequency_eV": 3.58, "rms_fermi_velocity_1e5_m_per_s": 5.67, "resistivity_times_mean_free_path_1e-16_ohm_m2": 23.5}, "ground_state": {"method": "r²SCAN+U", "program": "dft", "energy_above_hull_meV_per_atom": 23, "magnetic_order": "antiferromagnetic"}, "notes_on_the_results": {"notes": ["On their own k-mesh, these sums have 0.18 states per eV and atom at the Fermi level.", "The remaining notes are on the crystal's structure and ground state.", "The lowest calculated mixture of competing phases rests on the fitted energy of W, with which that metal's compounds are usually off by 0.1 eV for each of its atoms, and seldom by over 0.3. Alloys and other metal-rich compounds of W are left out in r²SCAN+U, and one of them might lower the mixture.", "The crystal comes out as a metal with its U, which suits insulators: a U favours moments, and an order of charges or orbitals that would open a gap can be missed."]}, "run_times": {"this_property": ["r²SCAN+U single point with band energies, 5 runs (20 atoms, 512 k-points, spin-polarised): from 21 s (bands at 48 k-points) to 63 s (bands at 320 k-points) on 16 vCPUs (AMD EPYC), summing to 3.8 min.", "BoltzTraP2, band interpolation and Boltzmann transport, 3 runs (20 atoms, 12 bands): from 6 s (48 irreducible k-points) to 7 s (98 irreducible k-points) on 4 vCPUs (Intel Xeon), summing to 19 s.", "Together these used 62 vCPU-minutes."]}}